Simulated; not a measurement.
{"formula": "Li3NpCl8", "space_group": "R-3m", "property": "relaxed structure and formation energy", "method": {"name": "r²SCAN+rVV10", "program": "dft", "known_error": "On compounds of Pa to Cm in our tests, with or without rVV10, it missed over 50 measured formation enthalpies by 0.07 to 0.08 eV per atom and 147 volumes by 2.2% on average."}, "notes": ["A learned potential took the relaxation's first steps, and DFT finished it. No distortion of lower symmetry was looked for, except any that an order of spins or orbitals brings, so the crystal may be unstable against one.", "In our tests the cohesive energies of Th to Cm missed by up to 1 eV per atom.", "A label such as Cl1 counts that element's sites, in the structure's order.", "The formation energy is relative to bcc Li, α-Np and Cl₂ molecules.", "A partly filled 5f shell has several states in r²SCAN, and a calculation can end in one that is up to 0.1 eV per atom above the lowest, with another gap and another ranking of the magnetic orders.", "The moments on neptunium are the spins alone, without the orbital moment, which opposes the spin and is usually as large or larger. The real moments on neptunium, and their order, may be quite different, or they may vanish.", "Neptunium has no stable isotope, so this crystal is radioactive.", "r²SCAN+rVV10 can choose the wrong magnetic order, or give one to a crystal that really has none."], "caution": "Some of these results are doubtful; see the notes after them.", "values": {"formation_energy_eV_per_atom": -1.921, "cohesive_energy_eV_per_atom": 3.61, "band_gap_eV": 0.73, "gap_is_direct": false, "least_direct_gap_eV": 0.77, "density_g_per_cm3": 3.21, "volume_Å3_per_atom": 23.35, "magnetic_order": "ferromagnetic", "kind_of_order_is_decided_in_this_method": false, "net_moment_μB_per_formula_unit": 2.0, "dimensions_of_bonding": 2, "is_polar": false, "nearest_neighbours_Å": {"Li–Cl": 2.41, "Np–Cl": 2.52}, "neighbours": {"Li": "6 Cl (2 at 2.41 and 4 at 2.68 Å) [LiCl₆ octahedron, uneven bonds, angles 84 to 96°]", "Np": "6 Cl at 2.52 Å [NpCl₆ octahedron]", "Cl1": "3 Li at 2.41 Å", "Cl2": "1 Np at 2.52 Å and 2 Li at 2.68 Å"}, "shortest_distances_of_other_pairs_Å": {"Li–Li": 3.75, "Li–Np": 3.75}}, "structure": {"cell": {"a": 7.499, "c": 17.262}, "sites": [["Li", "9d", 0.5, 0, 0.5], ["Np", "3b", 0, 0, 0.5], ["Cl", "6c", 0, 0, 0.2282], ["Cl", "18h", 0.157, 0.843, 0.5858]], "relaxed_in": "r²SCAN+rVV10", "before_relaxation": {"source": "a calculated one from the Alexandria database", "space_group": "R-3m", "cell": {"a": 7.747, "c": 19.101}, "sites": [["Li", "9d", 0.5, 0, 0.5], ["Np", "3b", 0, 0, 0.5], ["Cl", "6c", 0, 0, 0.2173], ["Cl", "18h", 0.1527, 0.8473, 0.5777]]}}, "notes_on_the_results": {"notes": ["Another state ties with parallel spins, which are shown by convention.", "Through its 6 Cl, Li shares edges with 4 Li and 2 Np. Through its 6 Cl, Np shares edges with 6 Li.", "The strongest bonds, judged by their lengths, form layers, and the shortest contact between those is Cl–Cl at 3.61 Å.", "No energy above the hull was calculated in this method.", "The magnetic order is undecided, since the lowest states are too close to rank with confidence. The spins lie 7.2 Å or more apart and hardly couple, so they would be paramagnetic at all but the lowest temperatures.", "The gap depends on the order: in r²SCAN+rVV10 and on the same k-points, another state, with opposed spins and no net moment, has a gap that is 0.09 eV wider.", "The band gap is indirect, from Γ to the zone-boundary point k = (0.5, 0, 0.5). Both edges of the gap belong to the majority spin. The least direct gap within one spin lies at the zone-boundary point k = (0.5, 0, 0.5). r²SCAN puts the filled 5f levels of neptunium too high and the empty ones too low, so the real gap may be much wider than r²SCAN's, as it was by 1.5 to 2 eV in our tests of three dioxides. Here k is in the reciprocal axes of the conventional cell.", "The f electrons can settle in several states here, and a plain start needn't reach the lowest. So after a first relaxation and search of the magnetic orders, the DFT code searched for it, on coarse settings and with no symmetry imposed. The r²SCAN+rVV10 structure and order were then found again, starting from that search's orbitals, which have less symmetry than the structure that is given, as the final ones may. A lower state may still exist, as in a larger cell. Each search of the orbitals was also tried with a negligible U, of 10⁻⁶ eV, which can change where it ends. The crystal isn't compared with competing phases, since their orbitals weren't searched in that way. The ground state wasn't run with spin–orbit coupling."]}, "run_times": {"relaxation_and_ground_state": ["The learned potential PET-OMat, first guess at the structure, which DFT may not use (12 atoms): 9 s on 4 vCPUs (AMD EPYC).", "r²SCAN+rVV10 single point, 16 runs: from 22 s (12 atoms, 98 k-points, light settings) to 6.1 min (12 atoms, 192 k-points, spin-polarised) on 4 vCPUs (Intel Xeon), summing to 29 min.", "r²SCAN+rVV10 single point, 13 runs (spin-polarised): from 14 s (12 atoms, 128 k-points, light settings) to 47 s (24 atoms, 54 k-points, light settings) on 16 vCPUs (Intel Xeon), summing to 6.6 min.", "r²SCAN+rVV10 relaxation, 9 runs (spin-polarised): from 70 s (12 atoms, 175 k-points, 2 steps) to 5.6 min (24 atoms, 36 k-points, 11 steps) on 16 vCPUs (Intel Xeon), summing to 22 min.", "r²SCAN+rVV10 relaxation, 2 runs (12 atoms, spin-polarised): 7.0 min (4×4×4 k-mesh, 8 steps) and 7.1 min (5×5×5 k-mesh, 2 steps) on 4 vCPUs (Intel Xeon).", "r²SCAN+rVV10 search for the lowest filling of the orbitals, 6 runs (spin-polarised, light settings): from 33 s (12 atoms, 2×2×2 k-mesh) to 2.8 min (24 atoms, 4 k-points) on 4 vCPUs (Intel Xeon), summing to 7.9 min.", "r²SCAN+rVV10 single point with band energies, 3 runs (12 atoms, 144 k-points, spin-polarised): from 4.5 min (bands at 65 k-points) to 6.8 min (bands at 145 k-points) on 4 vCPUs (Intel Xeon), summing to 17 min.", "Together these used 12 vCPU-hours."]}}